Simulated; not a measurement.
{"formula": "LaRhIrO6", "space_group": "P-31c", "property": "Bader charges", "method": {"name": "r²SCAN, with Bader's analysis of the density", "program": "our DFT code", "known_error": "In our tests on over 100 crystals, our DFT code's and VASP's mean charges of an element differed by 0.01 e in the median, and by about 0.3 e at most, in perchlorates, where our DFT code's match a calculation with all the electrons."}, "notes": ["A Bader charge is not an oxidation state: in a salt it's usually smaller, and in an alloy it also counts how the atoms share the space.", "Our own script averages the atoms' charges, and gives any maximum of the density on a bond between two like atoms of a non-metal or metalloid to those atoms.", "The values leave out spin–orbit coupling.", "The remaining notes are on the crystal's structure and ground state.", "The magnetic orders were compared without spin–orbit coupling, which is strong on Rh and Ir, and can change which is lowest.", "r²SCAN can choose the wrong magnetic order, or give one to a crystal that really has none."], "caution": "The crystal's structure or ground state is in some doubt; see the notes after the results.", "structure": {"cell": {"a": 5.223, "c": 10.284}, "sites": [["La", "2b", 0, 0, 0], ["Rh", "2c", "1/3", "2/3", 0.25], ["Ir", "2d", "2/3", "1/3", 0.25], ["O", "12i", 0.007, 0.3706, 0.6461]], "relaxed_in": "r²SCAN", "starting_structure": "a calculated one from the Alexandria database"}, "values": {"mean_charges_e": {"La": 2.29, "Rh": 1.57, "Ir": 2.12, "O": -1.0}, "mean_basin_volumes_Å3": {"La": 19.3, "Rh": 11.3, "Ir": 11.2, "O": 13.3}}, "ground_state": {"method": "r²SCAN", "program": "our DFT code", "energy_above_hull_meV_per_atom": 47, "magnetic_order": "antiferromagnetic"}, "notes_on_the_results": {"notes": ["The remaining notes are on the crystal's structure and ground state.", "Without a U, the gap in r²SCAN of a compound with moments on an open d shell can be several times too narrow."]}, "run_times": {"this_property": ["Our DFT code, r²SCAN single point with Bader charges (18 atoms, 196 k-points, spin-polarised): 29 s on 16 vCPUs (AMD EPYC)."]}}